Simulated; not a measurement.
{"formula": "OsSi", "space_group": "P2_13", "property": "each d shell's own U and V, and the gap and moments with them", "method": {"name": "linear response for U and V, starting from the crystal as relaxed in r²SCAN", "program": "dft", "settings": {"element": "Os"}, "run_in": "PBEsol+U", "as_run": ["The DFT code calculated U by linear response in PBEsol, without spin and with no atom moved, and repeated that until U was self-consistent."], "by_quantity": ["band gap: PBEsol with its own U and V; with U alone"], "in_general": "U, the repulsion within a d shell, and V, that with the ligands' p shells, come from their occupations' response to shifted levels, self-consistently in PBEsol, on the ground state's structure and magnetic order. A U belongs to its functional and orbitals, here the 2+ ions'. Gaps missed measured ones by 0.7 eV on average. A 3d oxide's valence top can be falsely O p, as in LiCoO₂. The DFT code calculates the states, their responses and each U and V. Our own scripts take means, gaps and orbitals' shares from its outputs, and the middle of any V that it gives only as a range.", "caveats": ["A U is meant for localised electrons, and where the d bands are wide, as in most alloys, it may make a gap or a moment worse. Our tests against measured gaps had only oxides, chalcogenides and halides.", "U and V are calculated, but the orbitals on which they act were chosen here partly for giving gaps nearer to some measured ones, perhaps including this crystal's."]}, "notes": ["A U is meant for localised electrons, and where the d bands are wide, as in most alloys, it may make a gap or a moment worse. Our tests against measured gaps had only oxides, chalcogenides and halides."], "structure": {"cell": {"a": 4.758}, "sites": [["Os", "4a", 0.1264, 0.1264, 0.1264], ["Si", "4a", 0.4145, 0.4145, 0.4145]], "relaxed_in": "r²SCAN", "starting_structure": "a measured one from the Crystallography Open Database"}, "values": {"mean_U_by_linear_response_in_eV": 4.15, "mean_V_to_the_ligands_by_linear_response_in_eV": null, "band_gap_by_PBEsol+U+V_in_eV": "0.68 (with U alone)", "largest_moment_of_an_atom_by_PBEsol+U+V_in_μB": "0 (with U alone)", "d_share_of_the_valence-band_top_by_PBEsol+U+V_in_%": "54 (with U alone)"}, "notes_on_the_results": {"notes": ["The DFT code calculated U by linear response in PBEsol, without spin and with no atom moved, and repeated that until U was self-consistent.", "U: Os 4.15 eV. The term between neighbours, V, is calculated here only for bonds to C, N, P, As, Sb, O, S, Se, Te, F, Cl, Br or I, and these atoms have none.", "Raising the d levels of one Os atom drives electrons out of its shell at 0.619 per eV with the potential held, and at 0.173 once the other electrons have responded. U is roughly the difference of those two rates' reciprocals.", "Occupations of the natural d orbitals, out of 1: Os, 7.06 electrons, 0.80 × 2, 0.76, 0.59 × 2 of each spin.", "Band gap: U gives 0.68 eV, and plain PBEsol gives 0.50 eV.", "Within 0.3 eV of the k-mesh's band edges, the valence band is 54% Os d and 46% other orbitals, and the conduction band 91% Os d. Here d is counted on the 2+ ions' orbitals, and the other orbitals are all the rest, such as s bands and the other cations' empty shells."]}, "run_times": {"this_calculation": ["PBEsol+U self-consistent Hubbard parameters by DFPT with ground states and bands (8 atoms, 3×3×3 k-mesh, 4-point q-mesh): 86 s on 4 vCPUs (Intel Xeon)."]}}